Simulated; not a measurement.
{"formula": "Ti5S8", "space_group": "Cm", "property": "orbital make-up of the electronic states", "method": {"name": "r²SCAN+rVV10, with Löwdin's projections of the states", "program": "our DFT code", "known_error": "In our tests on 61 crystals, our DFT code and VASP agreed within 0.05 eV on a centre and 1 point on a share nine times in ten, but another choice of orbitals often changes a share by 10 to 60% of itself, and typically moves a centre by 0.1 eV, or by 0.3 for an early metal's d and 0.7 for a metal's p."}, "notes": ["Our DFT code projects the states on free atoms' orbitals, made orthogonal by Löwdin's method, and our own script averages over energy, so counts and shares are approximate.", "A shell's centre is the mean energy of the middle 80% of its filled states, over all its element's atoms, and its marks are the means around their 10% and 90% points. Its count includes its share of the bonds, so a formally empty shell has one too.", "Energies are from the Fermi level, and states are counted down to −17 eV. A shell may have gaps between its marks, so its centre is a mean and needn't be a level. Weight in a distant band can pull a mark far out, and the centre too.", "Densities of states are of both spins, and are converged to about 5%, except beside narrow peaks and in dips. Those at the Fermi level are averaged over about 0.1 eV, so beside a steep edge they take in its tail.", "The rest of the states lies in shells that aren't named, such as most elements' outer s, or in no orbital, as between the atoms. Most metals' empty p shells aren't projected on, so their neighbours' counts and shares take in part of that weight.", "The remaining notes are on the crystal's structure and ground state.", "Without a U, r²SCAN+rVV10 can turn an insulating sulfide or selenide with moments into a metal, as r²SCAN did GaV₄S₈ in our tests, though most such metals had no gap in HSE06 either."], "caution": "The crystal's structure or ground state is in some doubt; see the notes after the results.", "values": {"filled_shells": {"Ti 3d": {"electrons_per_atom": 2.8, "centre_eV": -3.34, "lower_mark_eV": null, "upper_mark_eV": -0.3}, "S 3p": {"electrons_per_atom": 4.6, "centre_eV": -4.0, "lower_mark_eV": -6.1, "upper_mark_eV": -2.2}}, "states_at_the_fermi_level_per_eV_per_atom": 0.47, "mean_states_per_eV_per_atom_in_ranges_from_the_fermi_level": {"−1.5 to 0 eV": 0.23, "−0.3 to 0 eV": 0.51, "0 to 0.3 eV": 0.72, "0 to 1.5 eV": 0.95}, "shares_at_the_fermi_level_percent": {"Ti 3d": 80, "S 3p": 15, "the rest": 5}, "states_at_the_fermi_level_per_eV_per_atom_of_its_element": {"Ti 3d": 0.98, "S 3p": 0.11}}, "structure": {"cell": {"a": 23.906, "b": 3.416, "c": 5.927, "beta": 103.83}, "sites": [["Ti", "2a", 0, 0, 0], ["Ti", "2a", 0.1201, 0, 0.4598], ["Ti", "2a", 0.2535, 0, 0.5898], ["Ti", "2a", 0.5038, 0, 0.5039], ["Ti", "2a", 0.7525, 0, 0.1034], ["S", "2a", 0.0654, 0, 0.7435], ["S", "2a", 0.1888, 0, 0.2016], ["S", "2a", 0.3107, 0, 0.9859], ["S", "2a", 0.4411, 0, 0.7774], ["S", "2a", 0.5653, 0, 0.2224], ["S", "2a", 0.6876, 0, 0.6989], ["S", "2a", 0.8136, 0, 0.4874], ["S", "2a", 0.943, 0, 0.2826]], "relaxed_in": "r²SCAN+rVV10", "starting_structure": "a calculated one from the Alexandria database"}, "ground_state": {"method": "r²SCAN+rVV10", "program": "our DFT code", "energy_above_hull_meV_per_atom": 41, "magnetic_order": "antiferromagnetic"}, "notes_on_the_results": {"notes": ["Part of Ti 3d lies far down, among the s bands, which pull its lower mark down to −8.3 eV, so that isn't given as a value.", "Within 1.5 eV of the Fermi level the density of states, per eV and atom and averaged over about 0.1 eV, is highest (1.49) at +1.30 eV. Within 1.5 eV of the Fermi level it is lowest (0.017) at −1.05 eV.", "The remaining notes are on the crystal's structure and ground state.", "Another structure of this formula, one from the Materials Project in space group C2/m, lies 38 meV per atom below the crystal.", "Only some starts reach its moments, and DFT often gives such a metal moments that the real one lacks, so this one's may not be real."]}, "run_times": {"this_property": ["Our DFT code, r²SCAN+rVV10 single point with density of states (26 atoms, 108 k-points, 720-point k-mesh for the density of states, spin-polarised): 8.2 min on 16 vCPUs (AMD EPYC)."]}}